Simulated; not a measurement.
{"formula": "MnO2", "space_group": "P4_2/mnm", "property": "pair of antisites", "of": {"defect": "Mn and O on each other's sites", "ends_as": "another defect, in which an exchanged atom lies far from the site that it was given", "charge": 0}, "method": {"name": "r²SCAN+U (U = 1.7 eV on Mn) supercell, relaxed in a fixed cell", "program": "dft", "known_error": "It wasn't checked against measurement; in our tests larger cells changed it by up to 0.52 eV, and may change it by more where the two atoms aren't neighbours or leave their sites."}, "notes": ["Two nearby atoms of unlike elements, from among Mn and O, were exchanged in an antiferromagnetic supercell of 96 atoms that repeats every 10.5 Å, and all atoms were relaxed in the fixed cell.", "Only the neutral defect was calculated, though in a crystal with a gap a charged one may cost less.", "The remaining notes are on the crystal's structure and ground state.", "In our tests on oxides, the gap in r²SCAN with a U missed measured ones by 0.5 eV on average, and was about as often too wide as too narrow.", "r²SCAN+U can choose the wrong magnetic order, or give one to a crystal that really has none."], "caution": "Some of these results are doubtful; see the notes after them.", "values": {"energy_to_exchange_two_nearby_atoms_eV": 9.52}, "structure": {"cell": {"a": 4.387, "c": 2.88}, "sites": [["Mn", "2a", 0, 0, 0], ["O", "4f", 0.3052, 0.3052, 0]], "relaxed_in": "r²SCAN+U (U = 1.7 eV on Mn)", "starting_structure": "a measured one from the Crystallography Open Database"}, "ground_state": {"method": "r²SCAN+U", "program": "dft", "energy_above_hull_meV_per_atom": 0, "magnetic_order": "antiferromagnetic"}, "notes_on_the_results": {"notes": ["The cheapest pair that stays exchanged is Mn–O (3.33 Å), whose exchange takes 9.52 eV.", "The exchanged O ends 1.0 Å and the exchanged Mn ends 1.7 Å from the site that it was given, so the energy is that of what the swap turns into, and not of a plain pair of antisites. The distances that shorten by 0.4 Å or more, to under 3.6 Å, are 2 Mn–O from 2.67 to 1.84 Å, 1 Mn–O from 3.18 to 1.86 Å, 2 Mn–O from 2.67 to 2.09 Å, 2 Mn–Mn from 3.91 to 2.84 Å, 2 O–O from 1.88 to 1.47 Å, 2 Mn–Mn from 4.40 to 3.38 Å and 14 more, which may include new bonds. In all, 1 O and 1 Mn move by 1.0 to 1.7 Å.", "The exchanged atoms' moments: Mn +2.9 μB, against +2.5 on its own site. Each is counted in a sphere whose size follows the atom's shortest bond, so part of a change can come from that. The crystal's gap in r²SCAN+U is 0.72 eV, and the swap leaves 3.0 electrons in it, about 0.2 eV above the valence band.", "With a U, electrons can settle in several states. Those beside the swap weren't fully searched, and no start moved an electron between atoms, so a lower state may have been missed.", "A learned potential (PET-OMat) gave DFT its first guess. It finds the crystal itself ready to distort, which may be its own error, so it didn't look for other minima, and one may be lower. Mn–O (1.88 Å) and Mn–O (1.89 Å) don't count, since on relaxing one of the two atoms goes back to its own site. A further pair was relaxed only with that potential, which puts Mn–O (3.45 Å) higher, though it can misrank them. The relaxation kept any symmetry that the pair has, which may be all that stops its atoms from going back."]}, "run_times": {"this_property": ["The learned potential PET-OMat, relaxations of a supercell with an antisite pair, 2 runs (96 atoms, 2 defect positions): 81 to 99 s each on 16 vCPUs (AMD EPYC).", "r²SCAN+U relaxation in a fixed cell, 5 runs (96 atoms, 16 k-points, spin-polarised): from 81 s (6 steps) to 15 min (21 steps) on 16 vCPUs, summing to 29 min.", "r²SCAN+U single point, 4 runs (96 atoms, spin-polarised): from 46 s to 2.6 min (both of those: 16 k-points) on 16 vCPUs, summing to 6.9 min.", "r²SCAN+U single point, 2 runs (6 atoms, spin-polarised): 7 s (256 k-points) and 12 s (720 k-points) on 4 vCPUs (Intel Xeon).", "Together these used 10 vCPU-hours.", "Its runs, timed or not, include those on the perfect crystal."]}}